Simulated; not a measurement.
{"formula": "C10H8CdClN3S", "space_group": "P-1", "property": "relaxed structure and formation energy", "method": {"name": "r²SCAN+rVV10", "program": "dft", "known_error": "On molecular and organic crystals with hydrogen in our tests, none with a Hubbard U, it put 14 formation energies 0.1 eV per atom below their measured enthalpies, and made volumes 5% too small, on average. Its competing phases and elements may have used any of our builds. Put on one zero, their energies agreed within 0.13 meV per atom in nine of ten, but about one magnetic run in fifty ended in another state."}, "notes": ["The hull is built from a list of measured and predicted phases of these elements, in the same method. Most of those were relaxed by a learned potential and then loosely by DFT, which in a few left the potential's cell as it was.", "The formation energy leaves out zero-point energy, which matters with so much hydrogen, and in our tests those of compounds rich in N–H bonds lay 0.06 to 0.19 eV per atom below their measured enthalpies.", "An organic compound can lie far above the hull and still keep, since its bonds change only over high barriers.", "The groups are judged by their atoms' distances, and leave out bonds to metals.", "A label such as C1 counts that element's sites, in the structure's order.", "Our list of phases has no other structure of this formula, so none was compared.", "The gap in r²SCAN+rVV10 is typically 20 to 30% too narrow, by our tests."], "values": {"formation_energy_eV_per_atom": -0.113, "energy_above_hull_meV_per_atom": 213, "cohesive_energy_eV_per_atom": 4.94, "band_gap_eV": 2.73, "gap_is_direct": false, "least_direct_gap_eV": 2.82, "density_g_per_cm3": 2.1, "volume_Å3_per_atom": 11.51, "magnetic_order": "none", "covalent_groups_of_non_metals_per_formula_unit": {"C9H8N2": 1, "CNS": 1}, "dimensions_of_bonding": 1, "is_polar": false, "nearest_neighbours_Å": {"N–H": 1.02, "C–H": 1.08, "C–N": 1.17, "C–C": 1.37, "C–S": 1.64, "Cd–N": 2.29, "Cd–Cl": 2.56}, "neighbours": {"Cd": "3 N (1 at 2.29, 1 at 2.31 and 1 at 2.38 Å), 2 Cl at 2.56 and 2.80 Å and 1 S at 2.67 Å [CdN₃Cl₂S octahedron, angles 73 to 98°]", "C1": "1 H at 1.09 Å, 1 N at 1.32 Å and 1 C at 1.40 Å (N–C–C 123°)", "C2, C3, C5, C6 and C7": "1 H at 1.08 to 1.09 Å and 2 C at 1.37 to 1.41 Å (C–C–C 119 to 121°)", "C4": "1 N at 1.17 Å and 1 S at 1.64 Å (N–C–S 177°)", "C8 and C9": "1 N at 1.36 to 1.44 Å and 2 C at 1.38 to 1.43 Å", "C10": "3 C (2 at 1.41 and 1 at 1.43 Å)", "N1": "1 C at 1.17 Å and 1 Cd at 2.29 Å (C–N–Cd 153°)", "N2": "2 C at 1.32 and 1.36 Å (120° apart) and 1 Cd at 2.31 Å", "N3": "2 H at 1.02 Å (106° apart), 1 C at 1.44 Å and 1 Cd at 2.38 Å (C–N–Cd 111°)", "H1, H2, H3, H4, H5 and H7": "1 C at 1.08 to 1.09 Å", "H6": "1 N at 1.02 Å, facing 1 S at 2.74 Å (N–H···S 156°)", "H8": "1 N at 1.02 Å, facing 1 Cl at 2.70 Å (N–H···Cl 153°)", "S": "1 C at 1.64 Å and 1 Cd at 2.67 Å (C–S–Cd 103°)", "Cl": "2 Cd at 2.56 and 2.80 Å (89° apart)"}, "shortest_distances_of_other_pairs_Å": {"Cd–Cd": 3.77}, "lowest_mixture_of_other_formulas": [{"formula": "C", "share_of_atoms": 0.396}, {"formula": "NH4Cl", "space_group": "P-43m", "share_of_atoms": 0.25, "formation_energy_eV_per_atom": -0.706, "structure_is_from": "the Materials Project"}, {"formula": "NH3", "space_group": "P2_13", "share_of_atoms": 0.167, "formation_energy_eV_per_atom": -0.365, "structure_is_from": "the Materials Project"}, {"formula": "C3H6N6", "space_group": "P2_1/c", "share_of_atoms": 0.104, "formation_energy_eV_per_atom": -0.23}, {"formula": "CdS", "space_group": "P6_3mc", "share_of_atoms": 0.083, "formation_energy_eV_per_atom": -0.786, "structure_is_from": "the Materials Project"}], "energy_above_that_mixture_meV_per_atom": 213}, "measured": ["Measured at an unlisted temperature: a = 7.497 Å, b = 8.624 Å, c = 10.525 Å, α = 106.65°, β = 98.05° and γ = 112.56° (Xu and Guo, Acta Crystallographica E, 2012; COD 2233313). The relaxed volume is 4.3% smaller. In the measured cell, the relaxed fractional coordinates put every atom but H within 0.16 Å of its measured place, and every H within 0.31 Å. A measured place of H is often rough, above all where it was found with X-rays, which hardly see H and put it too near the atom that it is bonded to. One C atom's nearest N in the measured crystal lies at 1.15 Å, and in the relaxed one those two lie 1.17 Å apart. Either the calculation or the measurement may be at fault, since published coordinates are often much less sure than the cell.", "Measured: volume 12.03 Å³/atom (293 K, diffraction)."], "structure": {"cell": {"a": 7.318, "b": 8.359, "c": 10.462, "alpha": 105.02, "beta": 98.21, "gamma": 111.93}, "sites": [["Cd", "2i", 0.1358, 0.4003, 0.0998], ["C", "2i", 0.1665, 0.4285, 0.4177], ["C", "2i", 0.2241, -0.0052, 0.4954], ["C", "2i", 0.236, 0.5035, 0.5615], ["C", "2i", 0.243, 0.0352, 0.9981], ["C", "2i", 0.2985, 0.0828, 0.6387], ["C", "2i", 0.3185, 0.0734, 0.4087], ["C", "2i", 0.4058, 0.6679, 0.6205], ["C", "2i", 0.4273, 0.6698, 0.3914], ["C", "2i", 0.47, 0.2471, 0.6959], ["C", "2i", 0.4936, 0.2427, 0.4635], ["N", "2i", 0.2557, 0.1797, 0.0588], ["N", "2i", 0.2577, 0.5074, 0.3361], ["N", "2i", 0.4541, 0.6607, 0.1577], ["H", "2i", 0.0311, 0.2995, 0.3671], ["H", "2i", 0.0897, 0.8646, 0.4528], ["H", "2i", 0.1569, 0.4324, 0.6243], ["H", "2i", 0.2205, 0.0214, 0.7065], ["H", "2i", 0.2596, 0.0068, 0.2982], ["H", "2i", 0.4307, 0.7459, 0.1096], ["H", "2i", 0.4662, 0.73, 0.7311], ["H", "2i", 0.4361, 0.3709, 0.8776], ["S", "2i", 0.2379, 0.838, 0.9153], ["Cl", "2i", 0.0639, 0.3715, 0.8457]], "relaxed_in": "r²SCAN+rVV10", "before_relaxation": {"source": "a measured one from the Crystallography Open Database", "space_group": "P-1", "cell": {"a": 7.497, "b": 8.624, "c": 10.525, "alpha": 106.65, "beta": 98.05, "gamma": 112.56}, "sites": [["Cd", "2i", 0.1286, 0.3942, 0.0949], ["C", "2i", 0.1679, 0.4249, 0.4132], ["C", "2i", 0.2352, 0.0039, 0.4898], ["C", "2i", 0.2371, 0.5024, 0.558], ["C", "2i", 0.2387, 0.0392, 0.9948], ["C", "2i", 0.3094, 0.0913, 0.6339], ["C", "2i", 0.3263, 0.0799, 0.4061], ["C", "2i", 0.4004, 0.6638, 0.619], ["C", "2i", 0.4235, 0.6647, 0.3922], ["C", "2i", 0.4774, 0.2542, 0.6931], ["C", "2i", 0.499, 0.2476, 0.4617], ["N", "2i", 0.2485, 0.1802, 0.0448], ["N", "2i", 0.2549, 0.5017, 0.3336], ["N", "2i", 0.4449, 0.6523, 0.1597], ["H", "2i", 0.0546, 0.3135, 0.3719], ["H", "2i", 0.1219, 0.8923, 0.4513], ["H", "2i", 0.171, 0.4431, 0.611], ["H", "2i", 0.2437, 0.0378, 0.6899], ["H", "2i", 0.2741, 0.0206, 0.3107], ["H", "2i", 0.425, 0.725, 0.123], ["H", "2i", 0.4471, 0.7172, 0.7149], ["H", "2i", 0.474, 0.392, 0.871], ["S", "2i", 0.2356, 0.8411, 0.9239], ["Cl", "2i", 0.0655, 0.3834, 0.8474]]}}, "notes_on_the_results": {"notes": ["DFT reaches this structure both by itself and after a learned potential has taken the relaxation's first steps. No distortion of lower symmetry was looked for, except any that an order of spins or orbitals brings, so the crystal may be unstable against one.", "Through its 3 N, 1 S and 2 Cl, Cd shares an edge with 1 Cd. That count leaves out C.", "The strongest bonds, judged by their lengths, form chains, and the shortest contact between those is H–H at 2.30 Å. Between atoms other than H it is C–C at 3.23 Å.", "The formation energy is relative to hcp Cd, graphite, N₂ molecules, H₂ molecules, orthorhombic S₈ and Cl₂ molecules.", "No moments survive from a start with parallel spins.", "The band gap is indirect, from a point near k = (−0.49, 0.18, 0.48) to Γ. The least direct gap lies at Γ. Here k is in the reciprocal axes of the conventional cell."]}, "run_times": {"relaxation_and_ground_state": ["The learned potential PET-MAD, first guess at the structure, which DFT may not use (48 atoms): 40 s on 4 vCPUs (AMD EPYC).", "r²SCAN+rVV10 single point, 2 runs (48 atoms, 18 k-points, spin-polarised): 12 to 13 s each on 16 vCPUs (AMD EPYC).", "r²SCAN+rVV10 relaxation, 3 runs (48 atoms): from 22 s (12 k-points, 11 steps) to 54 s (18 k-points, 17 steps) on 16 vCPUs (AMD EPYC), summing to 1.7 min.", "r²SCAN+rVV10 single point with band energies, 2 runs (48 atoms, 24 k-points): 14 s (bands at 22 k-points) and 33 s (bands at 93 k-points) on 16 vCPUs (AMD EPYC).", "Together these used 49 vCPU-minutes."]}}